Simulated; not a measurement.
{"formula": "Cs3SrPb2F9", "space_group": "P-3m1", "property": "refractive index and optical absorption", "method": {"name": "r²SCAN with spin–orbit coupling, by independent particles, with the shift that would give HSE06's gap without the coupling, and without excitons, local fields or phonons", "program": "dft", "known_error": "In our tests it missed 15 measured gaps of compounds of Tl, Pb or Bi by 0.4 eV on average, mostly too low, and eight refractive indices were 4% too high."}, "notes": ["Each transition is smeared by 0.1 eV, which limits how well an onset is placed.", "In our tests on five halides of Tl or Pb, HSE06's gap with the coupling was 0.4 to 1.0 eV narrower than the measured one.", "The remaining notes are on the crystal's structure and ground state.", "Without spin–orbit coupling, the gap in r²SCAN of a halide of Tl or Pb is typically about 10% too narrow.", "With spin–orbit coupling a gap in r²SCAN is usually too narrow, so it needn't be nearer the real one than the gap without."], "structure": {"cell": {"a": 6.804, "c": 8.334}, "sites": [["Cs", "1a", 0, 0, 0], ["Cs", "2d", "1/3", "2/3", 0.329], ["Sr", "1b", 0, 0, 0.5], ["Pb", "2d", "1/3", "2/3", 0.8297], ["F", "3e", 0.5, 0, 0], ["F", "6i", 0.1647, 0.8353, 0.6648]], "relaxed_in": "r²SCAN", "starting_structure": "a calculated one from the Alexandria database"}, "values": {"refractive_index_at_long_wavelengths": 1.63, "electronic_permittivity": 2.64, "refractive_index_at_589_nm": 1.65, "birefringence_at_long_wavelengths": 0.0, "birefringence_at_589_nm": 0.0, "abbe_number": 31, "onset_of_direct_absorption_at_1_per_μm_eV": 4.38, "onset_above_band_gap_eV": 0.04, "onset_of_direct_absorption_at_10_per_μm_eV": 5.17, "direct_absorption_at_589_nm_per_μm": 0, "efficiency_of_an_ideal_solar_cell_0.5_μm_thick_by_direct_absorption_percent": 0.0}, "ground_state": {"method": "r²SCAN", "program": "dft", "energy_above_hull_meV_per_atom": 16, "magnetic_order": "none"}, "notes_on_the_results": {"notes": ["Every transition is moved up by 0.73 eV, which without the coupling would make the least direct gap 5.35 eV, as in HSE06. The coupling narrows r²SCAN's least direct gap by 0.98 eV, to 3.65 eV, which the shift makes 4.38 eV. It narrows r²SCAN's band gap by 0.94 eV, and the same change turns the 5.27 eV in HSE06 into 4.33 eV.", "Up to 11 eV, the mean ε₂, smoothed by 0.1 eV, has peaks of 1.6 at 5.7 eV, 1.6 at 6.3 eV, 1.5 at 8.2 eV and 1.6 at 9.4 eV.", "Without the coupling, by the same functional and shift, absorption would reach 1 per μm at 5.35 eV, which is 0.08 eV above its band gap of 5.27 eV; the index at 589 nm would be 1.63; the Abbe number would be 37.8; a film's efficiency would be 0.0%."]}, "run_times": {"this_property": ["r²SCAN single point (15 atoms, 36 k-points): 18 s on 4 vCPUs (Intel Xeon).", "HSE06 single point with band energies (15 atoms, 18 k-points, bands at 3 k-points): 19 s on 16 vCPUs (Intel Xeon).", "r²SCAN+SOC single point with band energies (15 atoms, 36 k-points, with a search for the band edges over many further k-points): 10 s on 16 vCPUs (Intel Xeon).", "r²SCAN+SOC single point with independent-particle optics (15 atoms, 36 k-points, 2,304-point k-mesh for the optics, 264 bands): 5.6 min on 16 vCPUs (Intel Xeon).", "r²SCAN single point with independent-particle optics (15 atoms, 36 k-points, 2,304-point k-mesh for the optics, 132 bands): 53 s on 16 vCPUs (Intel Xeon).", "r²SCAN single point with independent-particle optics (15 atoms, 4×4×4 k-mesh, 132 bands, k·p interpolation between the k-points): 80 s on 4 vCPUs (Intel Xeon).", "Together these used 2.0 vCPU-hours."]}}